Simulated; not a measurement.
{"formula": "TiB2", "space_group": "P6/mmm", "property": "relaxed structure and ground state", "method": {"name": "PBEsol", "program": "dft", "in_general": "The crystal is relaxed with density functional theory in a plane-wave PAW code, using PBEsol, a GGA functional, with spin. DFT starts from a learned potential's guess (PET-MAD or PET-OMat) where that lies near the starting structure, and from the starting structure too where the guess goes far. A few collinear magnetic orders are tried wherever a moment survives, and the relaxation keeps the starting symmetry unless such an order lowers it. All this is at 0 K, for perfectly ordered crystals, without zero-point energy, spin–orbit coupling, a Hubbard U or long-range dispersion forces."}, "structure": {"cell": {"a": 3.017, "c": 3.185}, "sites": [["Ti", "1a", 0, 0, 0], ["B", "2d", "1/3", "2/3", 0.5]], "relaxed_in": "PBEsol", "starting_structure": "a measured one from the Crystallography Open Database", "before_relaxation": {"space_group": "P6/mmm", "cell": {"a": 3.029, "c": 3.228}, "sites": [["Ti", "1a", 0, 0, 0], ["B", "2d", "1/3", "2/3", 0.5]]}}, "values": {"volume_Å3_per_atom": 8.37, "density_g_per_cm3": 4.6, "formation_energy_eV_per_atom": -1.125, "band_gap_eV": 0.0, "magnetic_order": "none"}, "measured": ["Measured at an unlisted temperature: a = 3.029 Å and c = 3.228 Å (Möhr et al., Zeitschrift für anorganische und allgemeine Chemie, 1996; COD 2002799). The relaxed volume is 2.1% smaller."], "notes_on_the_results": {"notes": ["Relaxed TiB₂: space group P6/mmm, 3 atoms in the primitive cell, 8.37 Å³ per atom, 4.60 g/cm³", "Neighbours: Ti has 12 B at 2.36 Å and 8 Ti (6 at 3.02 and 2 at 3.18 Å). B has 3 B at 1.74 Å and 6 Ti at 2.36 Å.", "Formation energy: −1.125 eV per atom, from ω-Ti (space group P6/mmm; PBEsol puts this form 14 meV per atom lower than hcp Ti) and α-rhombohedral B (space group R-3m).", "Magnetism: no moments. No lower state came from starting with parallel spins.", "Band gap (PBEsol): none, so it is a metal. Its electrons could fill whole bands, but these overlap the next by at least 0.84 eV. The density of states at the Fermi level, averaged over about 0.1 eV, is 0.13 per eV per atom."]}, "run_times": {"this_calculation": ["PBEsol single point, 4 runs (3 atoms): from 1 s (448 k-points, spin-polarised) to 4 s (1,584 k-points, spin-polarised, light settings) on 4 vCPUs, summing to 7 s.", "PBEsol relaxation, 2 runs (3 atoms): 4 s (12×12×12 k-mesh, 5 steps) and 16 s (10,164 k-points, 4 steps) on 4 vCPUs.", "PBEsol single point with band energies, 4 runs (3 atoms, 2,028 k-points): from 1 s (bands at 42 k-points) to 6 s (bands at 1,948 k-points) on 4 vCPUs, summing to 10 s.", "Together these used 2.5 vCPU-minutes."]}}